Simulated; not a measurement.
{"formula": "K2Cr4O13", "space_group": "Pc", "property": "effective masses", "method": {"name": "r²SCAN without spin–orbit coupling or phonons, as the bare bands' conductivity masses, averaged over each edge's carriers at 300 K", "program": "The DFT code and BoltzTraP2 26.3.1"}, "notes": ["A carrier's mass is the harmonic mean over directions.", "The distance to the next band is the least at one k-point, among the states within 0.1 eV of the edge.", "A density-of-states mass gives the effective density of states at 300 K, and can lie under the conductivity mass where a band isn't parabolic.", "Values are capped at 50 mₑ. A heavier mass is only rough, and the interpolation's noise can make it far too light.", "Coordinates of k are in the reciprocal axes of the conventional cell.", "The remaining notes are on the crystal's structure and ground state.", "The gap in r²SCAN is typically 20 to 30% too narrow, by our tests."], "caution": "Some of these results are doubtful; see the notes after them.", "structure": {"cell": {"a": 8.648, "b": 7.507, "c": 9.29, "beta": 93.08}, "sites": [["K", "2a", 0, 0.0967, 0], ["K", "2a", 0.2545, 0.3991, 0.6345], ["Cr", "2a", 0.2888, 0.0671, 0.2767], ["Cr", "2a", 0.6168, 0.3927, 0.9928], ["Cr", "2a", 0.6351, 0.072, 0.232], ["Cr", "2a", 0.9438, 0.4296, 0.3686], ["O", "2a", 0.0912, 0.4401, 0.8872], ["O", "2a", 0.1481, 0.0683, 0.7414], ["O", "2a", 0.2729, 0.238, 0.1739], ["O", "2a", 0.2923, 0.1225, 0.4427], ["O", "2a", 0.467, 0.0479, 0.74], ["O", "2a", 0.4649, 0.3981, 0.8913], ["O", "2a", 0.5982, 0.4704, 0.6179], ["O", "2a", 0.6375, 0.2159, 0.3544], ["O", "2a", 0.6393, 0.1753, 0.0636], ["O", "2a", 0.7793, 0.0558, 0.7544], ["O", "2a", 0.7763, 0.4345, 0.8991], ["O", "2a", 0.9295, 0.3511, 0.208], ["O", "2a", 0.9626, 0.2727, 0.4841]], "relaxed_in": "r²SCAN", "starting_structure": "a measured one from the Crystallography Open Database"}, "values": {"electron_mass_mₑ": 16, "electron_masses_by_direction_mₑ": {"along c": 9.7, "along b": 12, "normal to the bc plane": "over 50"}, "electron_density_of_states_mass_mₑ": 9.4, "effective_density_of_conduction_states_at_300_K_per_cm3": 7.2e+20, "conduction_bottom_at": "zone-boundary point k = (0, 0.5, 0)", "distance_to_the_next_conduction_band_eV": 0.0, "hole_mass_mₑ": "over 50", "hole_masses_by_direction_mₑ": {"along c": "over 50", "along b": "over 50", "normal to the bc plane": "over 50"}, "hole_density_of_states_mass_mₑ": 26, "effective_density_of_valence_states_at_300_K_per_cm3": 3.3e+21, "valence_top_at": "Γ", "distance_to_the_next_valence_band_eV": 0.0}, "ground_state": {"method": "r²SCAN", "program": "dft", "energy_above_hull_meV_per_atom": 22, "magnetic_order": "none"}, "notes_on_the_results": {"notes": ["Electrons, whose edge lies at the zone-boundary point k = (0, 0.5, 0): 9.73 mₑ along c, 12.5 along b and 130 normal to the bc plane, with a harmonic mean of 15.7. Their density-of-states mass, with all bands and valleys, is 9.36 mₑ. At the edge's own wavevector, the next band lies 0.15 eV higher. Among the states within 0.1 eV of the edge, that vertical distance falls to zero.", "The valence band comes within 0.02 eV of its top at the zone-boundary point k = (0, 0.5, 0) too.", "Holes, whose edge lies at Γ: 66 mₑ along c, 170 along b and 1600 normal to the bc plane, with a harmonic mean of 140. Their band comes within 0.02 eV of that edge at the zone-boundary point k = (0, 0.5, 0), where the gap counts as direct. Their density-of-states mass, with all bands and valleys, is 26.0 mₑ. At the edge's own wavevector, the next band lies 0.03 eV lower. Among the states within 0.1 eV of the edge, that vertical distance falls to zero."], "on_the_method": {"known_error": "We have no test on bands as narrow as its electrons' and holes', whose masses depend strongly on the functional, and whose real carriers often hop as small polarons."}}, "run_times": {"this_property": ["r²SCAN single point with band energies, 6 runs (38 atoms, 3×3×3 k-mesh): from 14 s (bands at 1 k-point) to 2.5 min (bands at 320 k-points) on 16 vCPUs (AMD EPYC), summing to 6.8 min.", "BoltzTraP2, band interpolation and Boltzmann transport (38 atoms, 14 bands, 108 irreducible k-points): 6 s on 4 vCPUs (AMD EPYC).", "Together these used 1.8 vCPU-hours."]}}